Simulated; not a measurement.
{"formula": "FeRu4Al3", "space_group": "P4/mmm", "property": "phonon-limited electrical resistivity", "method": {"name": "Harmonic phonons and their coupling to each spin's electrons by linear response in PBEsol, without spin–orbit coupling, and then the Boltzmann equation with the spins held in the ground state's order, whose result our own script scales to the converged plasma energies", "program": "dft", "known_error": "It leaves out magnons and disorder of the spins, and in our tests it gave 0.24 to 0.79 times the measured resistivities of seven magnets that are ordered at 300 K, and Fe's current a polarisation of 21%, against 77% measured in a film (arXiv:2412.20531)."}, "notes": ["Fe and Ru are ordered here on sites with like surroundings, over which a real sample may mix them at random. The resistivity is the ordered model's. Scattering by disorder is left out, and can far outweigh the phonons', so the disordered alloy's may be many times higher.", "The mesh of phonons stands for a supercell 12 Å wide.", "The resistivity that is given without an axis is the inverse of the conductivity's mean over directions, any mean free path is a mean too, and each plasma energy a root mean square.", "Magnons and disorder of the spins are left out. They add to the resistivity and mix the two spins' currents, the more so the nearer the ordering temperature is, which isn't calculated here.", "A magnet's phonons are interpolated plainly, with no correction from the mesh for the Fermi surface, which can put λ a fifth or more off.", "These numbers are for spins that are held in order, which can itself make directions differ. If the real crystal orders only below 300 K, or not at all, then at 300 K its current isn't polarised, and any disordered moments may scatter more than the phonons do.", "It's in PBEsol since we don't run r²SCAN's linear response on magnets.", "The remaining notes are on the crystal's structure and ground state.", "r²SCAN can give a metal moments that are too large, or that the real one lacks, and can choose the wrong order."], "caution": "Some of these results are doubtful; see the notes after them.", "values": {"resistivity_300K_microohm_cm": 15, "resistivity_by_axis_300K_microohm_cm": {"a": 12, "b": 13, "c": 24}, "current_weighted_mean_free_path_300K_nm": 10, "size_of_the_currents_spin_polarisation_percent": 0, "carriers_by_spin": {"each": {"plasma_energy_eV": 2.9, "states_at_fermi_level_per_eV_per_atom": 0.28, "electron_phonon_coupling_lambda": 0.22, "transport_electron_phonon_coupling": 0.22}}}, "structure": {"cell": {"a": 4.198, "c": 5.96}, "sites": [["Fe", "1a", 0, 0, 0], ["Ru", "4i", 0, 0.5, 0.2475], ["Al", "1b", 0, 0, 0.5], ["Al", "1c", 0.5, 0.5, 0], ["Al", "1d", 0.5, 0.5, 0.5]], "relaxed_in": "r²SCAN", "starting_structure": "a guess, made by putting other elements into another crystal's structure, and relaxing or resizing it with learned potentials"}, "ground_state": {"method": "r²SCAN", "program": "dft", "energy_above_hull_meV_per_atom": 0, "magnetic_order": "antiferromagnetic"}, "notes_on_the_results": {"notes": ["The values aren't for the structure given, but for the one to which it relaxes again in PBEsol, where its volume is 1.4% smaller. The moments within its atoms' spheres are 20% below the ground state's.", "The two spins conduct alike along every direction, so the current isn't polarised.", "Any mean free path isn't scaled to the converged plasma energies, and its convergence wasn't checked. With an eighth of the points on the mesh for the Fermi surface, the resistivity differs by up to 4%. For any spin that carries much of the current, the full mesh's density of states is within 3% of the converged one. The phonons' own mesh wasn't refined. The phonons were calculated directly at none of the wavevectors that would double the magnetic cell, so an instability there could be missed."]}, "run_times": {"this_property": ["PBEsol single point (16 atoms, 54 k-points, spin-polarised): 18 s on 4 vCPUs (Intel Xeon).", "PBEsol single point (16 atoms, 432 k-points, spin-polarised): 11 s on 16 vCPUs (Intel Xeon).", "PBEsol relaxation (16 atoms, 225 k-points, spin-polarised, 7 steps): 13 s on 16 vCPUs (Intel Xeon).", "PBEsol DFPT electron–phonon coupling with its ground state and Boltzmann resistivity (16 atoms, 243 k-points, 9-point q-mesh, 4,608-point fine k- and q-mesh, spin-polarised): 99 min on 60 vCPUs (Intel Xeon).", "Together these used 99 vCPU-hours."]}}